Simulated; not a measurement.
{"formula": "HfTi2Ga4", "space_group": "I4/mmm", "property": "electric field gradients and quadrupole couplings", "method": {"name": "r²SCAN", "program": "dft", "known_error": "In our tests on 74 crystals, 83 quadrupole couplings of various elements lay typically 10% from the measured ones, and within 25% four times in five, though small ones can be far off."}, "notes": ["The gradients are for atoms at rest. Vzz is the tensor's principal value of largest size. A coupling is the size of eQVzz/h, for the isotope's tabulated quadrupole moment Q (Stone, IAEA, INDC(NDS)-0833, 2021).", "Spin–orbit coupling is left out, which can move the gradients at and beside Hf. In our tests it moved some heavy elements' by next to nothing, and Bi's in Bi₂Se₃ by over half."], "caution": "Some of these results are doubtful; see the notes after them.", "values": {"sites": {"Hf": {"Vzz_1e21_V_per_m2": 21.7, "asymmetry": 0.0, "isotope": "177Hf", "quadrupole_coupling_size_MHz": 1771, "highest_NQR_line_MHz": 380}, "Ti": {"Vzz_1e21_V_per_m2": -3.95, "asymmetry": 0.0, "isotope": "49Ti", "quadrupole_coupling_size_MHz": 23.6, "highest_NQR_line_MHz": 5.05}, "Ga": {"Vzz_1e21_V_per_m2": -6.41, "asymmetry": 0.6, "Vzz_axis": "at right angles to c", "isotope": "69Ga", "quadrupole_coupling_size_MHz": 26.5, "highest_NQR_line_MHz": 14.0}}}, "structure": {"cell": {"a": 6.493, "c": 5.429}, "sites": [["Hf", "2a", 0, 0, 0], ["Ti", "4d", 0, 0.5, 0.25], ["Ga", "8h", 0.3045, 0.3045, 0]], "relaxed_in": "r²SCAN", "starting_structure": "a calculated one from the Alexandria database"}, "ground_state": {"method": "r²SCAN", "program": "dft", "energy_above_hull_meV_per_atom": 8, "magnetic_order": "none"}, "notes_on_the_results": {"notes": ["By Löwdin's projections, Ga's p orbital along the axis of Vzz holds 0.88 electrons, and the two across it 0.78 each on average. These counts move charge from anions to cations, so they compare only between sites with like neighbours, and to about 0.03 electron. In our tests an imbalance of under 0.2 electron followed the gradient poorly.", "At Hf and Ti, a coarser mesh of k-points may change the gradient by up to a quarter, or by 0.04 × 10²¹ V/m² where it is small."]}, "run_times": {"this_property": ["r²SCAN single point with electric field gradients (7 atoms, 15×15×15 k-mesh): 14 s on 16 vCPUs (AMD EPYC).", "r²SCAN single point with electric field gradients (7 atoms, 12×12×12 k-mesh): 27 s on 4 vCPUs (AMD EPYC).", "r²SCAN single point (7 atoms, 9×9×9 k-mesh): 17 s on 4 vCPUs (AMD EPYC).", "Together these used 6.7 vCPU-minutes."]}}